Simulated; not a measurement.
{"formula": "Ti2AlC", "space_group": "P6_3/mmc", "property": "a first look at the phonon spectrum and its stability", "method": {"name": "harmonic phonons in a learned potential, starting from the crystal as relaxed in r²SCAN", "program": "the learned potential PET-OMat", "settings": {"potential": "PET-OMat"}, "run_in": "PET-OMat", "by_quantity": ["standard entropy: PET-OMat, harmonic, on a structure that the potential relaxed and DFT didn't, at 298 K", "heat capacity: PET-OMat, harmonic, at constant volume, on a structure that the potential relaxed and DFT didn't, at 298 K", "highest phonon at Γ without LO–TO splitting: PET-OMat, harmonic, on a structure that the potential relaxed and DFT didn't"], "in_general": "The potential, and not DFT, relaxes the crystal. Force constants come from moving each atom in a supercell. A potential has no electric fields or spins, so the LO–TO splitting is missing. In PET-MAD, 14 of 217 non-magnetic crystals known at room temperature have imaginary modes, and nine in ten of the stable ones' entropies lie within 8% of measured ones (CRC Handbook; Robie and Hemingway, 1995). The potential gives the forces, and no DFT is run. Our own scripts relax the crystal, and find the force constants and frequencies at the calculated wavevectors. phonopy interpolates, and the scripts sum over its modes."}, "notes": ["Dispersion: every mode's frequency in cm⁻¹ along three lines from Γ, in the reciprocal axes of the conventional cell, up to the wave that doubles the primitive cell. A point with * is interpolated."], "values": {"has_no_imaginary_phonon_by_a_learned_potential": true, "lowest_optical_phonon_at_Γ_(negative_if_imaginary)_by_a_learned_potential_in_cm⁻¹": 93, "highest_phonon_at_Γ_without_the_LO_shift_by_a_learned_potential_in_cm⁻¹": 648, "lowest_phonon_among_the_waves_that_double_the_cell_(negative_if_imaginary)_by_a_learned_potential_in_cm⁻¹": 59, "most_imaginary_phonon_(negative_or_0_if_there_is_none)_by_a_learned_potential_in_cm⁻¹": 0, "top_of_the_phonon_spectrum_by_a_learned_potential_in_cm⁻¹": 678, "mean_phonon_frequency_by_a_learned_potential_in_cm⁻¹": 346, "ratio_of_the_lowest_phonon_gap's_upper_edge_to_its_lower_(1_if_there_is_no_gap)_by_a_learned_potential": 1.52, "zero-point_energy_by_a_learned_potential_in_meV_per_atom": 64.4, "vibrational_entropy_at_298_K_by_a_learned_potential_in_J/(K·mol_of_atoms)": 18.4, "harmonic_heat_capacity_at_298_K_by_a_learned_potential_in_J/(K·mol_of_atoms)": 19.5}, "structure": {"cell": {"a": 3.055, "c": 13.717}, "sites": [["Ti", "4f", "1/3", "2/3", 0.5834], ["Al", "2c", "1/3", "2/3", 0.25], ["C", "2a", 0, 0, 0]], "relaxed_in": "r²SCAN", "starting_structure": "a calculated one from the Materials Project"}, "notes_on_the_results": {"notes": ["Harmonic phonons in the learned potential PET-OMat, which learned PBE, from moving each atom in a supercell at least 10 Å across. The potential itself relaxed the crystal, to 14.00 Å³ per atom, and every value here is for that structure, which DFT didn't relax.", "Stability: no mode is imaginary at the wavevectors that were calculated, and the interpolation finds none between them, though it can miss a weak instability to a uniform strain.", "At Γ the optical modes are at 93 (×2), 153 (×2), 159, 181 (×2), 263 (×2), 263, 263 (×2), 329, 356, 384, 591, 602, 647 (×2) and 648 (×2) cm⁻¹. The whole spectrum's top is 678 cm⁻¹.", "On the zone's boundary, where a wave doubles the cell, the lowest mode at each point is 59 cm⁻¹ at A, 146 cm⁻¹ at M and 147 cm⁻¹ at L. The softest has 75% of its kinetic energy on Ti and 16% on Al, and moves the atoms mostly perpendicular to c.", "Branches, with each element's share of their kinetic energy: 18 from 0 to 384 cm⁻¹ (64% Ti, 33% Al); 2 from 583 to 607 cm⁻¹ (92% C); 4 from 635 to 678 cm⁻¹ (94% C). The widest gap between them spans 199 cm⁻¹. The lowest gap runs from 384 to 583 cm⁻¹, and the frequency of its upper edge is 1.52 times that of its lower edge.", "The mean frequency is 346 cm⁻¹. By element it is 280 for Ti, 220 for Al and 604 for C. At 298 K the root-mean-square displacement along one axis, averaged over all directions, is 0.056 Å for Ti, 0.088 Å for Al and 0.062 Å for C.", "The zero-point energy is 64.4 meV per atom, and the vibrational free energy, with it, is 41 meV per atom at 298 K, −43 at 600 K and −209 at 1000 K. At 298 K the entropy is 18.4 and the heat capacity at constant volume 19.5 J/(K·mol of atoms), which is 78% of 3R. These leave out anharmonicity, thermal expansion and any part of the electrons or spins.", "Along (ζ, 0, 0), ζ = 0: 0 (×3), 93 (×2), 153 (×2), 159, 181 (×2), 263 (×2), 263, 263 (×2), 329, 356, 384, 591, 602, 647 (×2), 648 (×2); ζ = 1/8*: 79, 80, 122, 123, 133, 149, 156, 186, 187, 192, 266, 266, 268, 272, 274, 331, 351, 380, 594, 605, 640, 641, 645, 645; ζ = 1/4*: 134, 144, 154, 158, 181, 183, 206, 218, 221, 238, 272, 274, 277, 293, 294, 335, 342, 367, 598, 606, 640, 640, 641 (×2); ζ = 3/8*: 147, 153, 174, 198, 213, 232, 241, 242, 257, 274, 275, 279, 283, 307, 313, 335, 337, 357, 592, 596, 641, 642, 662, 662; ζ = 1/2: 146, 148, 193, 200, 238, 251, 262, 265, 266, 269, 270, 283, 291, 306, 318, 324, 340, 361, 587, 588, 643, 644, 677, 678.", "Along (ζ, ζ, 0), ζ = 0: as above; ζ = 1/6: 138, 165, 166, 172, 187, 202, 213, 231, 235, 252, 275, 277, 282, 298, 302, 336, 339, 360, 597, 604, 640, 640, 646, 646; ζ = 1/4*: 158, 170, 204, 208, 233, 248, 251, 257, 262, 270, 279, 300, 304, 305, 322, 335, 337, 339, 589, 590, 657, 658, 662, 662; ζ = 1/3: 173 (×2), 218, 219, 256, 259 (×2), 261, 272 (×2), 300 (×2), 306 (×2), 326 (×2), 337, 342, 583, 584, 668 (×2), 668 (×2); ζ = 1/2: 146, 148, 193, 200, 238, 251, 262, 265, 266, 269, 270, 283, 291, 306, 318, 324, 340, 361, 587, 588, 643, 644, 677, 678.", "Along (0, 0, ζ), ζ = 0: as above; ζ = 1/8*: 15 (×2), 27, 90 (×2), 154, 155 (×2), 180 (×2), 263 (×2), 263 (×2), 266, 326, 358, 384, 591, 601, 647 (×2), 648 (×2); ζ = 1/4*: 31 (×2), 53, 83 (×2), 141, 159 (×2), 178 (×2), 263 (×2), 263 (×2), 274, 318, 364, 382, 593, 600, 648 (×2), 648 (×2); ζ = 3/8*: 45 (×2), 72 (×2), 78, 123, 164 (×2), 174 (×2), 263 (×2), 263 (×2), 285, 308, 370, 379, 594, 599, 648 (×2), 648 (×2); ζ = 1/2: 59 (×4), 102 (×2), 170 (×4), 263 (×4), 296 (×2), 375 (×2), 597 (×2), 648 (×4)."]}, "run_times": {"this_calculation": ["The learned potential PET-OMat, relaxation, and finite-displacement phonons in a supercell (192 atoms, 48 displacements): 25 s on 4 vCPUs (AMD EPYC).", "phonopy, phonon spectrum and thermal properties from given force constants (8 atoms): 1 s on 4 vCPUs (AMD EPYC).", "phonopy, phonon dispersion from given force constants (8 atoms): 1 s on 4 vCPUs (AMD EPYC).", "Together these used 1.8 vCPU-minutes."]}}